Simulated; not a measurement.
{"film": "amorphous TiO₂", "gas": "H₂O", "method": "Plane-wave PAW DFT in VASP 6.6.1, at Γ, in fixed periodic cells with one neutral molecule or atom of the gas. The learned potential PET-MAD-S 1.6, with D3, proposed the sites and paths, and chose the optimiser's steps. Any structure here was then relaxed on r²SCAN+rVV10's own forces, with a cutoff of 400 eV and VASP's standard PAW datasets for most non-metals. Those settings also gave the vibrations, and leave multiple bonds such as N₂'s about 1% too long. Energies are single points at those structures, with more accurate datasets and a cutoff of 600 eV, in r²SCAN+rVV10, rev-vdW-DF2, PBE0-D3(BJ) and r²SCAN. The last lacks long-range dispersion, and any of them may prefer another site or path than the first's. Spin is assumed to be absent. Energies have no zero-point or thermal term, unless they say so.", "cells": "The film is modelled by 6 periodic cells, with no surface, which were chosen from 8 for a low energy and a wide gap. First the learned potential PET-MAD-S 1.6 quenched them from the melt at a median of about 50 K/ps, with springs to keep hot anions from pairing. r²SCAN, in an earlier build of our DFT code, then aged each by keeping whichever of over 100 local disturbances lowered it, and r²SCAN+rVV10 relaxed it to zero stress. This case tried 5 of them, with their atoms relaxed again in VASP.", "check_against_measurements": "This case has no verdict of its own. r²SCAN+rVV10's medians, with zero-point energy, were compared with measurements by marks that were set beforehand. For He, Ne, H₂, O₂, Ar and N₂ in plain, melt-quenched amorphous SiO₂ they're 0.07 eV from silica glass's heats of solution on average, and five bind too strongly. That passes the mark of 0.1 eV, but is 64% of their mean size, so it shows little more than that they're small. SiO₂ of ordinary density that was built by bond switching does the same.", "known_errors": "These are in r²SCAN+rVV10, with percentages of the values' mean size. A case's cells scatter by 0.12 eV (33%) on average, as a standard deviation, so a median of five is itself rough. In cells of 22 films, nearly all of light elements, eight k-points, relaxing at the final settings, or single points in a second code (our DFT code) each moved the value by at most 0.006 eV (under 2%) on average, as did eight copies of the cell with one molecule, in the learned potential. A harder search from another seed found a site more than 0.05 eV lower in 1 of 30 cells, by 0.38 eV (57% of that one).", "film_alone": {"atoms_in_a_cell": {"O": 72, "Ti": 36}, "density_g_per_cm3": 3.84, "median_gap_at_Γ_eV": {"r²SCAN+rVV10": 3.0, "rev-vdW-DF2": 2.62, "PBE0-D3(BJ)": 4.96, "r²SCAN": 2.99}}, "definitions": "A cell's energy of solution is that of moving one molecule or atom from the vacuum to the lowest site found in that cell, and is negative where it binds. The gas has to stay whole, with no new covalent bond, though it may bind to a metal's ion, and H₂O, NH₃, HF and H₂ to any cation. The potential relaxed it from dozens of starts in each cell, and r²SCAN+rVV10 from the lowest few of those. A real film also has rare sites that cells so small lack, which could hold the first of a gas more tightly. The gas's vibrations are harmonic, with the film held. One whose force constant is negative or under 0.05 eV/Å² is listed as soft, and is raised to that wherever it's used. The film's strain energy is that of its atoms as they stand, with the gas taken away, minus the relaxed film's. Two of the film's atoms count as bonded up to 0.33 Å beyond their covalent radii's sum, but not a metal to a metal, Si or Ge, nor two cations that only share an edge. A bond is listed as broken or made only if their distance also changes by more than 0.5 Å.", "cells_with_a_value": 5, "doubts": ["Some of these results are doubtful; see the notes after them."], "free_gas_in_r²SCAN+rVV10": {"bonds_Å": [0.964, 0.965], "wavenumbers_per_cm": [1610, 3790, 3910]}, "median_energy_of_solution_eV": {"r²SCAN+rVV10": -0.79, "rev-vdW-DF2": -0.58, "PBE0-D3(BJ)": -0.69, "r²SCAN": -0.51}, "methods_with_dispersion_agree": {"on_the_sign": true, "spread_eV": 0.21, "as_a_percent_of_r²SCAN+rVV10's": 27}, "r²SCAN+rVV10's_median_with_the_gas's_zero-point_energy_eV": -0.67, "by_cell": {"cell 1": {"energy_above_the_free_gas_eV": {"r²SCAN+rVV10": -1.04, "rev-vdW-DF2": -0.81, "PBE0-D3(BJ)": -0.89, "r²SCAN": -0.75}, "r²SCAN+rVV10": {"zero-point_energy_above_the_free_gas's_eV": 0.13, "gas's_wavenumbers_per_cm": [220, 310, 370, 550, 630, 720, 1580, 3490, 3550], "gas's_bonds_Å": [0.982, 0.982], "nearest_contacts_Å": "H···O 1.95, H···O 1.98, H···O 2.23, O···Ti 2.30, O···Ti 2.33, H···O 2.38", "gas's_Bader_charge": 0.05, "from_its_centre_to_the_untouched_film's_nearest_atom_Å": 2.32, "film's_largest_move_Å": "O 0.25", "film's_strain_energy_eV": 0.63, "film's_bonds_changed": "none", "gas's_atoms_from_its_centre_Å": "O 0.02 -0.05 -0.03; H 0.40 0.41 0.76; H -0.77 0.45 -0.30", "film's_atoms_within_4_Å_of_that_centre": "Ti 1.33 -0.44 -1.88; Ti -0.24 -2.34 0.34; O 1.34 -2.05 -0.75; O 1.42 1.35 -1.70; O 0.81 -1.69 1.82; O -0.40 -0.77 -2.55; O -1.67 -1.98 -0.85; O -0.14 0.78 2.63; O -2.71 0.58 -0.06; O -0.94 2.58 0.88; O -1.60 -1.83 1.69; O -1.32 2.07 -1.73; O 2.35 0.56 2.14; Ti -0.64 -0.99 3.19; Ti -3.19 -1.19 0.10; Ti 0.41 2.68 -2.36; Ti -2.69 2.40 0.08; O 3.23 -0.79 -1.71; Ti -1.16 2.40 2.80; Ti 3.20 -2.23 -0.28; Ti -1.32 -2.52 -2.75"}}, "cell 2": {"energy_above_the_free_gas_eV": {"r²SCAN+rVV10": -0.79, "rev-vdW-DF2": -0.58, "PBE0-D3(BJ)": -0.69, "r²SCAN": -0.51}, "r²SCAN+rVV10": {"zero-point_energy_above_the_free_gas's_eV": 0.12, "gas's_wavenumbers_per_cm": [230, 300, 360, 600, 720, 880, 1610, 3020, 3610], "gas's_bonds_Å": [0.976, 1.001], "nearest_contacts_Å": "H···O 1.56, H···O 2.07, O···Ti 2.29, H···O 2.48, H···O 2.50, H···O 2.53", "gas's_Bader_charge": 0.0, "from_its_centre_to_the_untouched_film's_nearest_atom_Å": 2.39, "film's_largest_move_Å": "O 0.23", "film's_strain_energy_eV": 0.54, "film's_bonds_changed": "none", "gas's_atoms_from_its_centre_Å": "O 0.06 -0.02 -0.01; H -0.32 0.30 0.86; H -0.65 -0.02 -0.68", "film's_atoms_within_4_Å_of_that_centre": "Ti 1.99 0.90 -0.83; O -0.61 0.96 2.24; O 1.23 -0.67 -2.16; O 2.03 1.03 1.27; O 0.58 1.94 -1.71; O -0.41 -2.50 -1.18; O 2.69 -0.76 -0.24; Ti 1.57 -2.20 -0.98; O -1.62 -0.26 -2.50; O 0.91 -1.11 2.65; O 1.40 -2.59 0.79; Ti 2.38 -0.98 1.64; O -2.88 -1.29 -0.29; Ti 0.93 2.10 2.35; O 0.17 3.17 1.04; Ti -0.07 -2.60 2.17; O -1.71 -1.98 2.26; Ti 0.16 0.10 -3.46; Ti -2.23 -2.08 -1.66; Ti 0.80 3.53 -0.82; Ti -2.30 1.25 2.74; O 2.57 2.75 -0.47; O -3.44 -0.13 1.99"}}, "cell 3": {"energy_above_the_free_gas_eV": {"r²SCAN+rVV10": -0.72, "rev-vdW-DF2": -0.52, "PBE0-D3(BJ)": -0.61, "r²SCAN": -0.42}, "r²SCAN+rVV10": {"zero-point_energy_above_the_free_gas's_eV": 0.12, "gas's_wavenumbers_per_cm": [260, 360, 460, 760, 950, 1040, 1610, 2710, 3020], "gas's_bonds_Å": [1.004, 1.017], "nearest_contacts_Å": "H···O 1.45, H···O 1.62, O···Ti 2.23, O···Ti 2.38, O···O 2.41, H···O 2.42", "gas's_Bader_charge": 0.0, "from_its_centre_to_the_untouched_film's_nearest_atom_Å": 1.9, "film's_largest_move_Å": "O 0.61", "film's_strain_energy_eV": 1.04, "film's_bonds_changed": "none", "gas's_atoms_from_its_centre_Å": "O -0.02 0.05 0.04; H -0.08 -0.07 -0.96; H 0.44 -0.79 0.37", "film's_atoms_within_4_Å_of_that_centre": "Ti 1.22 1.81 0.65; O 1.40 -1.78 0.82; Ti -1.85 0.76 1.40; O -0.16 1.49 1.96; O 0.08 -0.48 -2.51; O -1.63 1.97 -0.20; O 0.99 2.17 -1.22; O -1.31 -2.38 0.87; O -2.94 -0.09 0.06; O 2.86 0.77 -0.08; O 2.14 0.64 2.22; O -1.83 -2.02 -1.63; Ti 2.92 -0.75 1.16; O -1.92 -0.62 2.75; Ti 0.40 -3.29 0.94; Ti -0.71 3.32 -1.19; O 0.29 3.58 0.45; Ti 1.78 -0.91 -3.02; Ti -3.19 1.44 -1.15; Ti 0.55 0.79 3.58; Ti -3.08 -2.07 -0.27; Ti -1.58 -1.02 -3.23; O 0.13 -3.66 -0.88; O -2.58 0.59 -2.76; O 3.11 -1.47 -1.89; O 0.75 -0.98 3.73"}}, "cell 4": {"energy_above_the_free_gas_eV": {"r²SCAN+rVV10": -0.82, "rev-vdW-DF2": -0.63, "PBE0-D3(BJ)": -0.74, "r²SCAN": -0.54}, "r²SCAN+rVV10": {"zero-point_energy_above_the_free_gas's_eV": 0.12, "gas's_wavenumbers_per_cm": [250, 300, 400, 560, 670, 860, 1590, 3030, 3620], "gas's_bonds_Å": [0.977, 1.002], "nearest_contacts_Å": "H···O 1.58, H···O 2.07, O···Ti 2.18, H···O 2.35, H···O 2.46, O···Ti 2.50", "gas's_Bader_charge": 0.03, "from_its_centre_to_the_untouched_film's_nearest_atom_Å": 2.31, "film's_largest_move_Å": "O 0.27", "film's_strain_energy_eV": 0.71, "film's_bonds_changed": "none", "gas's_atoms_from_its_centre_Å": "O -0.05 0.01 -0.05; H 0.25 -0.82 0.43; H 0.48 0.73 0.34", "film's_atoms_within_4_Å_of_that_centre": "Ti -2.22 0.15 -0.14; O 0.49 -2.11 1.32; Ti -0.06 0.39 -2.52; O 1.67 0.13 -1.95; O -1.67 1.05 -1.67; O -1.90 1.26 1.27; O -2.00 -1.68 -0.04; O 2.04 0.82 1.70; O -0.57 -1.45 -2.63; O 1.62 2.66 -0.36; Ti -1.02 -3.23 0.96; O 0.11 2.43 -2.60; O 3.15 -1.49 0.75; O -0.73 -3.51 -0.93; Ti 2.72 2.35 0.95; Ti 2.77 -0.64 2.49; O -1.53 -2.02 2.81; Ti 2.11 -3.03 0.90; O 1.10 -0.62 3.59; O 2.06 -3.08 -1.05; O -1.55 3.58 -0.11; Ti -2.18 -2.65 -1.92; Ti 3.33 0.67 -2.08"}}, "cell 5": {"energy_above_the_free_gas_eV": {"r²SCAN+rVV10": -0.57, "rev-vdW-DF2": -0.37, "PBE0-D3(BJ)": -0.52, "r²SCAN": -0.29}, "r²SCAN+rVV10": {"zero-point_energy_above_the_free_gas's_eV": 0.12, "gas's_wavenumbers_per_cm": [260, 290, 420, 650, 790, 810, 1630, 3150, 3240], "gas's_bonds_Å": [0.991, 0.994], "nearest_contacts_Å": "H···O 1.60, H···O 1.63, O···Ti 2.18, O···O 2.50, O···O 2.55, O···O 2.55", "gas's_Bader_charge": 0.02, "from_its_centre_to_the_untouched_film's_nearest_atom_Å": 2.18, "film's_largest_move_Å": "O 0.40", "film's_strain_energy_eV": 0.75, "film's_bonds_changed": "none", "gas's_atoms_from_its_centre_Å": "O -0.04 0.04 0.03; H 0.49 -0.67 0.47; H 0.15 0.01 -0.94", "film's_atoms_within_4_Å_of_that_centre": "Ti -2.06 0.37 0.79; O 0.75 0.26 -2.41; O -2.23 -1.21 -0.33; O -1.13 2.12 0.89; O 1.32 -1.92 1.12; O -1.07 0.24 2.35; O -2.41 1.30 -1.16; O 2.57 1.20 -0.91; Ti 0.00 1.81 2.48; O 1.83 1.96 1.69; O 1.32 -2.25 -1.90; Ti 1.45 1.90 -2.34; Ti -1.40 2.98 -0.81; O -1.08 -2.47 2.13; O -0.28 2.65 -2.24; Ti 2.06 -2.83 -0.38; O -1.15 -1.51 -3.02; Ti 0.70 -1.33 -3.32; O 3.35 -1.45 -0.32; Ti -2.39 -2.67 0.82; Ti 0.81 -2.43 2.74; O 1.17 0.73 3.61; O -3.13 -1.17 2.00; Ti -2.58 -2.01 -2.20; Ti 2.87 2.74 0.36"}}}, "notes_on_the_results": {"doubts": ["The gas broke up or bonded to the film in 194 of the learned potential's 996 relaxations to a site, and in r²SCAN+rVV10's runs at 1 of 14 sites. Those runs are left out. Many starts force it into tight places, so that share isn't a likelihood. Such a reaction could hold it more tightly, or carry it through in another form."]}, "run_times": ["r²SCAN+rVV10 relaxation and vibrations of the free gas, in VASP (3 atoms): 507 s on 16 vCPUs (Intel Xeon).", "single points in r²SCAN+rVV10, then rev-vdW-DF2, then r²SCAN, then PBE0-D3(BJ), in VASP, 16 runs (3 to 111 atoms): 158 to 7,779 s each on 16 vCPUs (AMD EPYC, Intel Xeon).", "r²SCAN+rVV10 relaxation of the film alone, in VASP, 12 runs (108 atoms): 381 to 1,754 s each on 16 vCPUs (AMD EPYC, Intel Xeon).", "the search for sites and paths with the learned potential PET-MAD-S 1.6, 5 runs (111 atoms): 6,898 to 9,559 s each on 16 vCPUs (AMD EPYC, Intel Xeon).", "r²SCAN+rVV10 relaxation of the gas at a site, in VASP, 14 runs (111 atoms): 229 to 1,020 s each on 16 vCPUs (AMD EPYC, Intel Xeon).", "r²SCAN+rVV10 search for the saddle at a top, in VASP, 60 runs (111 atoms): 709 to 6,944 s each on 16 vCPUs (AMD EPYC, Intel Xeon).", "r²SCAN+rVV10 relaxations from both sides of the highest top, in VASP, 5 runs (111 atoms): 1,984 to 4,325 s each on 16 vCPUs (AMD EPYC, Intel Xeon).", "single points in r²SCAN+rVV10, in VASP, 10 runs (108 atoms): 461 to 1,144 s each on 16 vCPUs (AMD EPYC, Intel Xeon).", "r²SCAN+rVV10 vibrations of the gas in the held film, in VASP, 10 runs (111 atoms): 1,652 to 2,765 s each on 16 vCPUs (AMD EPYC, Intel Xeon)."]}